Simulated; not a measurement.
{"formula": "GeS", "space_group": "Pmma", "property": "phonon spectrum", "method": {"name": "harmonic phonons by finite displacements in r²SCAN+rVV10", "program": "Our DFT code for the forces and phonopy 4.13 for the interpolation, with our own scripts for the force constants and sums", "known_error": "In our tests of r²SCAN, 11 of 136 crystals with a measured structure had an imaginary mode, and in 7 crystals whose lowest mode was at 20i to 73i cm⁻¹, VASP's lay within 9 cm⁻¹ of it."}, "notes": ["The force constants are from frozen waves at 8 distinct wavevectors, on a superlattice that is at least 6 Å across. The softest waves were calculated again with more k-points.", "The electrons are smeared by 0.15 eV, which weakens any anomaly that comes from the Fermi surface.", "The zone's boundary is listed only where a wave doubles the cell.", "In a metal an imaginary mode can depend on the functional: in our test on a compound without moments, one of about 70i cm⁻¹ in r²SCAN was a real 75 in PBEsol.", "The k-points can move a metal's low modes far: in our tests a denser mesh raised one by half in one metal, and made a large imaginary one real in another.", "The dispersion's lines are in the reciprocal axes of the conventional cell, and run from Γ up to the wave that doubles the primitive cell. A point with * is interpolated, which is least sure for the lowest branches, and can make a real mode imaginary. On a superlattice under 10 Å across, a low mode with * can be off by half or more, as one was in our test of HfVGe.", "A negative frequency is an imaginary one.", "Wavevectors q are in the reciprocal axes of the conventional cell."], "caution": "Some of these results are doubtful; see the notes after them.", "structure": {"cell": {"a": 4.137, "b": 3.41, "c": 7.447}, "sites": [["Ge", "2e", 0.25, 0, 0.0912], ["S", "2f", 0.25, 0.5, 0.2855]], "relaxed_in": "r²SCAN+rVV10", "starting_structure": "a calculated one from the Alexandria database"}, "values": {"has_imaginary_modes": true, "most_imaginary_frequency_cm-1": -19, "most_imaginary_at": "q = (0, 0, 1/2)", "highest_frequency_cm-1": 429, "optical_frequencies_at_gamma_cm-1": [29, 103, 115, 179, 301, 351, 358, 417, 429], "frequencies_at_zone_boundary_cm-1": {"q = (0, 0, 1/2)": [-19, 17, 38, 45, 97, 115, 175, 300, 352, 356, 423, 427], "q = (0, 1/2, 1/2)": [-7, 50, 97, 103, 103, 209, 212, 296, 371, 379, 381, 418], "q = (0, 1/2, 0)": [32, 49, 97, 99, 104, 202, 214, 297, 366, 377, 386, 417], "q = (1/2, 0, 1/2)": [52, 52, 74, 74, 144, 144, 237, 237, 352, 352, 412, 412], "q = (1/2, 0, 0)": [62, 62, 74, 74, 138, 138, 234, 234, 352, 352, 412, 412], "q = (1/2, 1/2, 0)": [81, 81, 112, 112, 171, 171, 235, 235, 371, 371, 390, 390], "q = (1/2, 1/2, 1/2)": [87, 87, 111, 111, 167, 167, 236, 236, 372, 372, 390, 390]}, "dispersion_cm-1": {"(ζ, 0, 0)": {"ζ = 0": [0, 0, 0, 29, 103, 115, 179, 301, 351, 358, 417, 429], "ζ = 1/8*": [-5, 18, 33, 70, 109, 112, 177, 297, 351, 357, 416, 427], "ζ = 1/4*": [20, 36, 57, 103, 122, 122, 175, 285, 350, 355, 414, 422], "ζ = 3/8*": [43, 55, 68, 90, 132, 141, 197, 264, 351, 353, 412, 416], "ζ = 1/2": [62, 62, 74, 74, 138, 138, 234, 234, 352, 352, 412, 412]}, "(0, ζ, 0)": {"ζ = 0": [0, 0, 0, 29, 103, 115, 179, 301, 351, 358, 417, 429], "ζ = 1/8*": [-14, 22, 45, 65, 96, 137, 175, 300, 356, 368, 409, 423], "ζ = 1/4*": [34, 36, 71, 77, 98, 176, 184, 299, 366, 387, 391, 411], "ζ = 3/8*": [46, 50, 77, 90, 103, 199, 206, 297, 370, 377, 390, 412], "ζ = 1/2": [32, 49, 97, 99, 104, 202, 214, 297, 366, 377, 386, 417]}, "(0, 0, ζ)": {"ζ = 0": [0, 0, 0, 29, 103, 115, 179, 301, 351, 358, 417, 429], "ζ = 1/8*": [-7, 7, 14, 32, 102, 115, 179, 301, 351, 357, 418, 429], "ζ = 1/4*": [-14, 13, 26, 37, 100, 115, 177, 300, 351, 357, 420, 428], "ζ = 3/8*": [-18, 16, 35, 43, 98, 115, 176, 300, 352, 356, 422, 428], "ζ = 1/2": [-19, 17, 38, 45, 97, 115, 175, 300, 352, 356, 423, 427]}}, "density_of_states": {"bin_width_cm-1": 25, "percent_of_modes": [2, 5, 9, 15, 7, 5, 5, 5, 4, 2, 2, 5, 0, 0, 12, 12, 9, 0], "percent_imaginary": 0.3}, "mean_frequency_cm-1": null, "zero_point_energy_meV_per_atom": null, "vibrational_entropy_J_per_K_mol_atoms": null, "isochoric_heat_capacity_J_per_K_mol_atoms": null}, "ground_state": {"method": "r²SCAN+rVV10", "program": "our DFT code", "energy_above_hull_meV_per_atom": 50, "magnetic_order": "none"}, "notes_on_the_results": {"notes": ["There are imaginary modes at 2 of the 8 wavevectors that were calculated. The lowest calculated mode is 19i cm⁻¹ at q = (0, 0, 1/2). It has 69% of its kinetic energy on Ge and 31% on S, and moves the atoms mostly along b. So the crystal, as calculated, would probably distort at 0 K, unless zero-point motion prevents it. Heat can make such a structure stable, which harmonic phonons can't show.", "The sums over the modes don't count as values, since they need every mode to be real. With every imaginary mode, which is 0.3% of all, taken as a real one of the same size, the sums over the zone give a mean frequency of 216 cm⁻¹, a zero-point energy of 40.1 meV per atom, and at 298 K an entropy of 32.1 and a heat capacity of 22.2 J/(K·mol of atoms). The lowest gap in the spectrum runs from 301 to 350 cm⁻¹.", "It's calculated as a metal, without LO–TO splitting, so if the real crystal has a gap, the top of each band of modes may be too low.", "The remaining notes are on the crystal's structure and ground state.", "Another structure of this formula, a measured one (COD 2107064) in space group Pnma, lies 30 meV per atom below the crystal.", "The ground state's bands, in r²SCAN+rVV10, touch or overlap only slightly, and that functional can close a real gap."]}, "run_times": {"this_property": ["Our DFT code, r²SCAN+rVV10 single point (4 atoms, 1,280 k-points): 24 s on 4 vCPUs (AMD EPYC).", "Our DFT code, r²SCAN+rVV10 single point, 29 runs: from 12 s (4 atoms, 2,880 k-points) to 54 s (8 atoms, 1,440 k-points) on 16 vCPUs (AMD EPYC), summing to 13 min.", "phonopy, phonon spectrum and thermal properties from given force constants (4 atoms): 1 s on 4 vCPUs (AMD EPYC).", "phonopy, phonon density of states from given force constants (4 atoms): 2 s on 4 vCPUs (AMD EPYC).", "phonopy, phonon dispersion from given force constants (4 atoms): 1 s on 4 vCPUs (AMD EPYC).", "Together these used 3.4 vCPU-hours."]}}